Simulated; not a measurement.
{"formula": "CaMnNiAs2", "space_group": "I-4m2", "property": "band gap", "method": {"name": "HSE06, without phonons or spin–orbit coupling", "program": "dft", "known_error": "In our tests HSE06 closed several narrow gaps, of up to 0.3 eV, and an optical one of 0.75 eV. A zero can also be false where the real crystal has a lower symmetry."}, "notes": ["The run keeps the crystal's symmetry, so it could miss a gap that needs orbitals or charges to order.", "The remaining notes are on the crystal's structure and ground state.", "r²SCAN can give a metal moments that are too large, or that the real one lacks, and can choose the wrong order."], "caution": "The crystal's structure or ground state is in some doubt; see the notes after the results.", "structure": {"cell": {"a": 3.98, "c": 11.41}, "sites": [["Ca", "2a", 0, 0, 0], ["Mn", "2c", 0, 0.5, 0.25], ["Ni", "2d", 0, 0.5, 0.75], ["As", "4e", 0, 0, 0.3711]], "relaxed_in": "r²SCAN", "starting_structure": "a calculated one from the Alexandria database"}, "values": {"band_gap_eV": 0.0}, "ground_state": {"method": "r²SCAN", "program": "dft", "energy_above_hull_meV_per_atom": 100, "band_gap_eV": 0.0, "magnetic_order": "ferromagnetic", "kind_of_order_is_decided_in_this_method": false}, "notes_on_the_results": {"notes": ["Neither spin has a gap at the Fermi level in HSE06.", "The remaining notes are on the crystal's structure and ground state.", "The magnetic order is undecided, since the lowest states are too close to rank with confidence."]}, "run_times": {"this_property": ["HSE06 single point with band energies (5 atoms, 147 k-points, bands at 7 k-points, spin-polarised): 35 s on 16 vCPUs (AMD EPYC).", "HSE06 single point (5 atoms, 147 k-points, spin-polarised): 20 s on 16 vCPUs (AMD EPYC).", "Together these used 15 vCPU-minutes."]}}